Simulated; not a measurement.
{"step": "CH3OH* → CH3O* + H*", "covered_by": "cymene*, 1 in the cell, or 0.6 a nm²", "abbreviations": {"cymene": "p-cymene, C10H14"}, "face": "Ru(10-15)", "about": "Part of a network of reactions for the thermal atomic layer deposition of Ru on itself. The slab was cut from the crystal at rev-vdW-DF2's lattice (a = 2.711, c = 4.276 Å), and is 7.2 Å thick, with its lowest 50% of atoms held. It has narrow (0001) terraces, between steps of both close-packed sorts. In rev-vdW-DF2's tests of this slab with Cl, CO and an adatom, a finer k-mesh than the energies' moved an energy of adsorption by up to 0.01 eV (0.6%), a wider cell (where the site was the same) by 0.01 eV (0.6%), and more held layers by 0.13 eV (7.0%), where the percentages are of those energies' mean size.", "method": "Plane-wave PAW DFT in our DFT code. rev-vdW-DF2 made the structures and vibrations, from starts that learned potentials proposed, and r²SCAN+rVV10, optB88-vdW and RPBE are single points on those structures. optB88-vdW is close kin to rev-vdW-DF2, so their agreement shows little. RPBE has no dispersion, so it binds large fragments too weakly, to the slab and to each other. A star marks what is adsorbed. Energies are electronic, with no zero-point energy unless they say so. PET-MAD ran with D3 dispersion. The slab is Ru100, with its lowest 50 atoms held, in a cell of 1.69 nm² by 25 Å, with a dipole correction. Its k-mesh is 2×2 shifted for structures and 2×2 shifted for energies, which are extrapolated from a Gaussian smearing of 0.2 eV. Each energy had a search for lower electronic states. rev-vdW-DF2's also tested for a magnet, and the other methods have spin only where it found one. In a bond or a structure the slab's atoms are marked (s) and the layer's (l), and z is from the slab's highest atom under the layer alone. Atoms count as bonded within 1.22 times the sum of their covalent radii plus 0.1 Å, and hollows of different stacking aren't told apart. Wavenumbers are with the slab held still, so by the reduced mass the stretch of a bond to one of its atoms is too low, by up to about half where that atom is much the lighter. The layer is held still too, so the stretch of a heavy atom's bond to one of its light atoms can be several times too low. The layer's copies are spectators, and whatever the equation names is added to them. Every structure has that same count, which stay whole on the slab but are arranged anew, and its energy is taken against the layer alone, as its own search arranged it, which needn't be the lowest way. What is added can squeeze the spectators into the rest of a small cell, which can cost more than on a wide face at this coverage. Only a metal atom that is added, bare or in a complex, may bond to spectators, and not if one of its ligands is their like. Any other bond to one counts as another species, and so as another step. Whether such a layer would form, or last at a process's temperature, isn't tested here. Each reactant and product is at its lowest found, in a cell of its own with the whole layer.", "the_layer_alone_in_rev-vdW-DF2": {"copies_by_their_bonds": {"C to 1 Ru (×5); H to 1 Ru": 1}}, "search": "The learned potential PET-MAD began 18 scans and 40 guesses with the bonds half made, tried tops in 64 further arrangements of the spectators, and refined the lowest. DFT tried 3 of its lowest paths, and a lower one may exist. Moves between sites, of the spectators too, are taken to be faster than the step.", "known_errors": ["Against 15 barriers of small molecules on Ru, Rh, Ir and NiAl, derived from measurements (three are those of functionals that match molecular beams, one of them RPBE), the mean absolute error was 0.41 eV (46% of the mean size) in rev-vdW-DF2, 0.50 (55%) in r²SCAN+rVV10, 0.35 (39%) in optB88-vdW and 0.16 (18%) in RPBE. On average rev-vdW-DF2 put the 7 from the gas 0.56 eV (77%) too low, the 5 splittings on the surface 0.29 eV (31%) too low and the 3 recombinations 0.28 eV (22%) too high. In rev-vdW-DF2, 29 differences between them of over 0.2 eV (0.87 on average) were 58% off, and 86% had the right sign. So rev-vdW-DF2 missed our pass mark (0.2 eV and 25%, with differences under 50% off and 85% right in sign). RPBE met it. Trends between faces are barely tested. No measured case had a halogen, a precursor or a large ligand, or was on Mo or a silicide.", "That check is of clean faces. Among spectators only two values were checked, water's binding among O on Ru and CO's barrier to burning among O on Rh (with 0.44 of a layer, against the measured 0.5), and the mean absolute error was 0.18 eV (20% of the mean size) in rev-vdW-DF2, 0.33 (37%) in r²SCAN+rVV10, 0.18 (21%) in optB88-vdW and 0.27 (30%) in RPBE. These are too few for a pass.", "A lower arrangement may exist. A fragment that is no step's reactant has seldom had such a start.", "Of 161 random states and tops on covered faces, a search twice as long from another seed found one lower by over 0.1 eV for 29 (18%), by 1.12 eV at most, and only a higher one for 25. It found one for 1 of the 2 that had none.", "In 14 random cases with no spin in the narrower cells, VASP's r²SCAN+rVV10 gave the saddles' heights over their two ends within 0.008 eV of this program's on average (1.0% of their mean size), and 0.04 eV at worst."], "outcome": "The top is a saddle that was converged on DFT's forces, with a negative curvature along its mode. DFT relaxations from its two sides gave the structures before and after it. Those could stop at 0.05 eV/Å, so either may be a shelf and no true minimum.", "top_above_the_reactants_eV": {"covered": {"rev-vdW-DF2": 0.53, "r²SCAN+rVV10": 0.6, "optB88-vdW": 0.51, "RPBE": 0.76, "range": "0.25 eV, 42% of their mean size (0.09 eV without RPBE)"}, "clean": {"rev-vdW-DF2": 0.4, "r²SCAN+rVV10": 0.45, "optB88-vdW": 0.46, "RPBE": 0.58}}, "top_above_the_free_molecule_eV": {"covered": {"rev-vdW-DF2": -0.4, "r²SCAN+rVV10": -0.48, "optB88-vdW": -0.48, "RPBE": 0.47, "range": "0.95 eV, 208% of their mean size (0.08 eV without RPBE)", "signs": "differ, but only by RPBE's"}, "clean": {"rev-vdW-DF2": -0.62, "r²SCAN+rVV10": -0.74, "optB88-vdW": -0.58, "RPBE": 0.17}}, "top_above_the_products_eV": {"covered": {"rev-vdW-DF2": 1.55, "r²SCAN+rVV10": 1.71, "optB88-vdW": 1.51, "RPBE": 1.61, "range": "0.20 eV, 13% of their mean size (0.20 eV without RPBE)"}, "clean": {"rev-vdW-DF2": 1.23, "r²SCAN+rVV10": 1.34, "optB88-vdW": 1.29, "RPBE": 1.33}}, "reaction_energy_eV": {"covered": {"rev-vdW-DF2": -1.01, "r²SCAN+rVV10": -1.11, "optB88-vdW": -0.99, "RPBE": -0.84, "range": "0.27 eV, 27% of their mean size (0.12 eV without RPBE)", "signs": "agree"}, "clean": {"rev-vdW-DF2": -0.82, "r²SCAN+rVV10": -0.89, "optB88-vdW": -0.83, "RPBE": -0.75}}, "rise_of_the_top_from_the_clean_face_eV": {"rev-vdW-DF2": 0.21, "r²SCAN+rVV10": 0.26, "optB88-vdW": 0.11, "RPBE": 0.3, "range": "0.19 eV, 86% of their mean size (0.15 eV without RPBE)", "signs": "agree"}, "rates": {"about": "By transition-state theory, at kT/h over the highest in free energy of the top and the two sides, with no tunnelling, diffusion or count of equivalent paths. Where two fragments meet, a constant is per site, and is to be multiplied by both coverages. The adsorbate's atoms vibrate harmonically on a rigid slab, with imaginary modes and those under 50 cm⁻¹ raised to that, which understates the entropy of what is loosely bound. They leave out the layer's own vibrations and the entropy of its arrangements.", "°C": [200, 300, 400], "forward": {"rev-vdW-DF2_zero_point_change_to_the_top_eV": -0.22, "rev-vdW-DF2_prefactor_over_the_top_at_300_°C_per_s": "9.3e+12", "log10_rate_constant_per_s": {"rev-vdW-DF2": [9.5, 10.2, 10.7], "r²SCAN+rVV10": [8.8, 9.6, 10.2], "optB88-vdW": [9.7, 10.4, 10.8], "RPBE": [7.1, 8.2, 9.0], "range": [2.6, 2.2, 1.8], "range_without_RPBE": [0.9, 0.8, 0.6]}}, "backward": {"rev-vdW-DF2_zero_point_change_to_the_top_eV": -0.08, "rev-vdW-DF2_prefactor_over_the_top_at_300_°C_per_s": "1.8e+13", "log10_rate_constant_per_s": {"rev-vdW-DF2": [-2.4, 0.4, 2.3], "r²SCAN+rVV10": [-4.2, -1.1, 1.1], "optB88-vdW": [-2.0, 0.7, 2.6], "RPBE": [-3.1, -0.2, 1.9], "range": [2.2, 1.8, 1.5], "range_without_RPBE": [2.2, 1.8, 1.5]}}, "from_the_gas": {"about": "Of an ideal gas that is trapped at every collision, and then either leaves or takes this step, on 15 sites a nm². It assumes a free way to where the path begins, which may be a ready hole in the layer, so the real chance may be orders of magnitude lower.", "collisions_per_site_and_s_at_10_Pa": [14000.0, 13000.0, 12000.0], "log10_chance_per_collision_if_the_way_in_is_free": {"rev-vdW-DF2": [0.0, 0.0, 0.0], "r²SCAN+rVV10": [0.0, 0.0, 0.0], "optB88-vdW": [0.0, 0.0, 0.0], "RPBE": [-6.7, -6.0, -5.5], "range": [6.7, 6.0, 5.5], "range_without_RPBE": [0.0, 0.0, 0.0]}}}, "in_rev-vdW-DF2": {"apart": {"CH3OH*": "O to 1 Ru", "CH3O*": "O to 2 Ru", "H*": "H to 2 Ru"}, "along_the_path": {"before": {"eV_against_the_top_on_the_structures_mesh": -0.31, "parting_O5–H6_Å": 1.0, "bonded": "O to 1 Ru"}, "top": {"eV_against_the_top_on_the_structures_mesh": 0.0, "parting_O5–H6_Å": 1.33, "bonded": "O to 2 Ru"}, "after": {"eV_against_the_top_on_the_structures_mesh": -1.1, "parting_O5–H6_Å": 3.01, "bonded": "O to 2 Ru; H to 3 Ru"}}, "at_the_top": {"bonds_to_the_slab_Å": {"O5–Ru(s)": [2.2, 2.23]}, "own_bonds_Å": {"C1–H2": 1.1, "C1–H3": 1.1, "C1–H4": 1.1, "C1–O5": 1.44}, "bader_charge_e": -0.32, "bader_charges_e": {"C1": 0.46, "H2": 0.02, "H3": 0.03, "H4": 0.02, "O5": -1.03, "H6": 0.19}, "work_function_eV": {"the_layer_alone": 4.07, "with_it": 3.96}, "wavenumbers_cm-1": "1279i 66 95 107 215 263 286 467 894 960 1123 1131 1395 1428 1434 2922 2996 3014", "to_the_nearest_spectators_Å": ["H2–H(l) 2.73"], "structure_Å": "C1 0.00 0.00 2.41; H2 -0.05 -1.08 2.60; H3 -0.99 0.45 2.58; H4 0.74 0.46 3.07; O5 0.38 0.22 1.04; H6 -0.48 -0.23 0.13; Ru(s) 2.19 -0.28 -0.12; Ru(s) 0.90 2.05 -0.11; H(l) 1.69 -3.12 2.07"}}, "notes": ["Some of the clean face's values are from a cell of another width."], "doubts": ["The barrier to getting through the layer from the gas has no estimate here, and may be what limits this step."], "run_times": ["a search for a fragment's layers with the learned potential PET-MAD (220 atoms): 4,286 s on 16 vCPUs (AMD EPYC).", "anneals by molecular dynamics, and relaxations with a learned potential, and not DFT (124 atoms): 98 s on one shared H100.", "relaxations with a learned potential, and not DFT (124 atoms): 2 s on one shared H100.", "rev-vdW-DF2 relaxation of a slab in our DFT code, 6 runs (124 atoms): 366 to 1,013 s each on 16 vCPUs (AMD EPYC, Intel Xeon).", "rev-vdW-DF2 single point on a slab in our DFT code, with a search for lower electronic states, 3 runs (124 to 130 atoms): 75 to 1,983 s each on 16 vCPUs (AMD EPYC, Intel Xeon).", "a search for a fragment's poses with the learned potential PET-MAD (106 atoms): 294 s on 16 vCPUs (Intel Xeon).", "a search for a step's saddles with the learned potential PET-MAD, 2 runs (106 to 130 atoms): 1,421 to 1,635 s each on 16 vCPUs (AMD EPYC, Intel Xeon).", "a search for a fragment's poses among spectators with the learned potential PET-MAD (130 atoms): 549 s on 16 vCPUs (Intel Xeon).", "rev-vdW-DF2 search for a saddle and its ends in our DFT code, with the learned potential PET-MAD choosing the steps (130 atoms): 2,122 s on 16 vCPUs (AMD EPYC).", "r²SCAN+rVV10 single point on a slab in our DFT code, with a search for lower electronic states, 2 runs (124 to 130 atoms): 368 to 630 s each on 16 vCPUs (AMD EPYC, Intel Xeon).", "optB88-vdW single point on a slab in our DFT code, with a search for lower electronic states, 2 runs (124 to 130 atoms): 65 to 281 s each on 16 vCPUs (AMD EPYC, Intel Xeon).", "RPBE single point on a slab in our DFT code, with a search for lower electronic states, 2 runs (124 to 130 atoms): 129 to 203 s each on 16 vCPUs (Intel Xeon).", "rev-vdW-DF2 force constants of an adsorbate by finite differences in our DFT code (130 atoms): 1,365 s on 16 vCPUs (AMD EPYC)."]}